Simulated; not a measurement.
{"material": "NbC on diamond(110)", "family": "contacts to diamond", "design": {"semiconductor": "diamond", "face": "(110)", "contact": "NbC", "termination": null}, "name": "NbC on diamond(110)", "semiconductor": "diamond", "semiconductor_face": "(110)", "contact": "NbC", "contact_structure": "rock salt", "contact_space_group": "Fm-3m", "spin": "none, so any magnetic order is left out", "terminating_element": null, "segregated_element": null, "method": "Periodic cells of alternating semiconductor and contact, each with two interfaces and its own orientation of the contact, which takes the strain. The learned potential PET-MAD chose each cell's endings and arrangement. Our DFT code then relaxed all but the semiconductor's middle in r²SCAN (PAW, 480 eV). A barrier joins r²SCAN's Fermi level to the bulk's HSE06 band edges through the electrostatic potential in that middle, with spin–orbit coupling in the valence edge. It and the interface energy are means of the cell's two interfaces. The interface energy is against the bulk semiconductor and the strained contact, whose strain energy is the learned potential's, at the chemical potentials given, which are in the middle of any range that is left free, and against the pure element for any added atoms. That with no reservoir has each cell at the potentials that favour it least, of those that the two crystals allow. A relaxation has settled once its forces are under 0.12 eV/Å and the next step promises under 0.03 eV, or once they are under 0.35 eV/Å and two steps have gained under 0.03 eV.", "check_against_measurements": {"summary": "This method failed its comparison with measurements on such contacts. Against published hole barriers of 38 contacts on bare or terminated diamond, it was 0.62 eV off (root mean square), and 0.31 eV too high on average. The difference between two contacts or terminations was 0.66 eV off, which ties with the 0.67 eV of predicting none. Compounds and interface energies are unchecked. That comparison came before terminated faces were made to keep their order, and a rerun of most of those cases was no better. The calculated gap is 5.30 eV, against a measured 5.47 (as quoted by Baumann and Nemanich, Journal of Applied Physics 83, 2072, 1998). So these values are this method's, and aren't known to be a real contact's.", "properties": {}}, "notes": ["with one cell, the barrier is that of the arrangement found, and another search could give a different one", "every interface is clean and at 0 K; the search lets the outer 3 to 4 Å of each crystal mix, which for a reactive metal can take up most or all of the contact, as that may be only 11 Å thick", "the search is short and can miss the lowest arrangement, and the barriers have no image lowering or band bending", "the k-mesh is shifted to leave out the zone's centre, so states at a band's very edge aren't sampled; a negative barrier means that the Fermi level lies in the band, and its size is rough", "VASP supplied the band edges' small steps from the k-mesh to the true extrema, and the spin–orbit shift"], "electron_barrier_eV": 4.37, "hole_barrier_eV": 0.93, "hse06_band_gap_eV": 5.3, "interface_energy_J_per_m2": 4.48, "interface_energy_with_no_reservoir_J_per_m2": 4.48, "values_are": "means over the cells", "cells_without_a_result": 0, "barrier_standard_error_eV": 0.14, "barrier_standard_error_is": "from the 0.14 eV by which such a contact's cells usually scatter", "chemical_potentials_against_the_elements_eV": {"C": 0.0, "Nb": -1.39}, "cells": [{"contact_face": "(110)", "contact_strains_percent": [-2.7, -2.7], "area_angstrom2": 26.9, "formula": "C88Nb16", "electron_barrier_eV": 4.37, "hole_barrier_eV": 0.93, "interface_energy_J_per_m2": 4.48, "k_mesh": [6, 4, 1], "largest_force_eV_per_angstrom": 0.316, "relaxation_settled": true, "thickest_mixed_layer_angstrom": 0.0, "contact_atoms": 31, "contact_atoms_over_3.6_angstrom_from_the_semiconductors": 17, "structure_from_the_learned_potential": {"lattice_angstrom": [[2.518, 3.561, 0.0], [-5.035, 3.561, 0.0], [-1.263, 2.677, 28.765]], "species": ["C", "C", "Nb", "Nb", "Nb", "Nb", "C", "C", "Nb", "Nb", "C", "C", "C", "C", "C", "C", "C", "C", "C", "C", "C", "C", "C", "C", "C", "C", "C", "C", "C", "C", "C", "C", "C", "C", "C", "C", "C", "C", "C", "C", "C", "C", "C", "C", "C", "C", "C", "C", "C", "C", "C", "C", "C", "C", "C", "C", "C", "C", "C", "C", "C", "C", "C", "C", "C", "C", "C", "C", "C", "C", "C", "C", "C", "C", "C", "C", "C", "C", "C", "C", "C", "C", "C", "C", "C", "C", "Nb", "Nb", "C", "C", "Nb", "Nb", "Nb", "Nb", "C", "C", "Nb", "Nb", "C", "C", "Nb", "Nb", "C", "C"], "cartesian_positions_angstrom": [[1.421, 2.539, -11.954], [-1.098, 4.328, -11.936], [-2.361, 2.55, -11.943], [0.208, 0.732, -11.89], [0.182, 3.4, -10.449], [-2.285, 5.183, -10.33], [-1.077, 1.599, -10.352], [-3.684, 3.502, -10.222], [-2.276, 2.655, -8.909], [0.03, 0.821, -8.635], [-1.164, 4.507, -8.283], [-0.143, 3.436, -8.236], [-2.53, 6.23, -6.974], [-1.274, 5.337, -6.954], [1.254, 1.806, -6.944], [0.007, 2.676, -6.93], [-1.262, 1.805, -6.872], [-2.518, 2.623, -6.812], [-3.781, 4.462, -5.688], [-5.029, 3.554, -5.684], [-1.261, 4.435, -5.668], [-1.246, 0.871, -5.67], [0.01, 3.57, -5.654], [-2.523, 3.573, -5.666], [-2.515, 6.233, -4.416], [0.004, 2.666, -4.405], [-1.26, 5.341, -4.413], [1.264, 1.78, -4.41], [-1.251, 1.775, -4.407], [-2.514, 2.671, -4.401], [-2.518, 3.561, -3.147], [-1.259, 4.451, -3.147], [-2.518, 7.121, -3.147], [-3.777, 4.451, -3.147], [0.0, 3.561, -3.147], [-1.259, 0.89, -3.147], [-1.259, 5.341, -1.888], [-2.518, 2.67, -1.888], [-3.777, 5.341, -1.888], [-2.518, 6.231, -1.888], [-1.259, 1.78, -1.888], [0.0, 2.67, -1.888], [-2.518, 3.561, -0.629], [-1.259, 4.451, -0.629], [-2.518, 7.121, -0.629], [-3.777, 4.451, -0.629], [0.0, 3.561, -0.629], [1.259, 4.451, -0.629], [-1.259, 5.341, 0.629], [-2.518, 2.67, 0.629], [-3.777, 5.341, 0.629], [-2.518, 6.231, 0.629], [-1.259, 1.78, 0.629], [0.0, 2.67, 0.629], [-2.518, 3.561, 1.888], [-1.259, 4.451, 1.888], [-2.518, 7.121, 1.888], [-3.777, 4.451, 1.888], [0.0, 3.561, 1.888], [1.259, 4.451, 1.888], [-1.259, 5.341, 3.147], [-2.518, 2.67, 3.147], [-3.777, 5.341, 3.147], [-2.518, 6.231, 3.147], [-1.259, 1.78, 3.147], [0.0, 2.67, 3.147], [1.256, 4.454, 4.399], [0.0, -0.003, 4.405], [-2.519, 3.555, 4.412], [-3.776, 4.445, 4.409], [0.002, 3.554, 4.411], [-1.254, 4.442, 4.407], [1.265, 1.792, 5.655], [-1.265, 1.787, 5.669], [-0.005, 2.656, 5.665], [-2.502, 6.209, 5.663], [-1.249, 5.328, 5.679], [-2.519, 2.675, 5.687], [1.261, 4.394, 6.811], [-0.001, 0.022, 6.866], [-3.768, 4.452, 6.926], [-2.516, 3.591, 6.932], [-0.012, 3.553, 6.951], [-1.262, 4.448, 6.974], [1.129, 1.663, 8.228], [0.102, 2.73, 8.283], [-1.231, 6.167, 8.628], [-1.013, 0.885, 8.908], [-2.424, 1.726, 10.217], [-2.335, 6.949, 10.346], [-1.028, 3.41, 10.325], [-3.593, 5.188, 10.437], [-1.054, 6.081, 11.878], [1.416, 4.336, 11.943], [0.15, 2.562, 11.932], [-2.353, 4.324, 11.949], [-1.114, 3.454, 13.546], [-3.63, 5.236, 13.573], [-2.358, 7.004, 13.552], [0.168, 5.215, 13.584], [-1.115, 6.126, 15.155], [1.415, 4.337, 15.246], [0.159, 2.55, 15.182], [-2.358, 4.332, 15.2]]}, "structure_relaxed_in_r2scan": {"lattice_angstrom": [[2.518, 3.561, 0.0], [-5.035, 3.561, 0.0], [-1.242, 2.681, 28.694]], "species": ["C", "C", "Nb", "Nb", "Nb", "Nb", "C", "C", "Nb", "Nb", "C", "C", "C", "C", "C", "C", "C", "C", "C", "C", "C", "C", "C", "C", "C", "C", "C", "C", "C", "C", "C", "C", "C", "C", "C", "C", "C", "C", "C", "C", "C", "C", "C", "C", "C", "C", "C", "C", "C", "C", "C", "C", "C", "C", "C", "C", "C", "C", "C", "C", "C", "C", "C", "C", "C", "C", "C", "C", "C", "C", "C", "C", "C", "C", "C", "C", "C", "C", "C", "C", "C", "C", "C", "C", "C", "C", "Nb", "Nb", "C", "C", "Nb", "Nb", "Nb", "Nb", "C", "C", "Nb", "Nb", "C", "C", "Nb", "Nb", "C", "C"], "cartesian_positions_angstrom": [[1.379, 2.554, -11.897], [-1.144, 4.35, -11.932], [-2.389, 2.558, -11.928], [0.156, 0.754, -11.853], [0.126, 3.432, -10.422], [-2.312, 5.179, -10.334], [-1.121, 1.62, -10.331], [-3.715, 3.492, -10.199], [-2.319, 2.638, -8.91], [-0.0, 0.842, -8.632], [-1.158, 4.482, -8.255], [-0.129, 3.453, -8.211], [-2.54, 6.226, -6.981], [-1.282, 5.34, -6.95], [1.246, 1.791, -6.941], [0.016, 2.682, -6.902], [-1.252, 1.807, -6.861], [-2.506, 2.61, -6.802], [-3.784, 4.449, -5.688], [-5.035, 3.548, -5.688], [-1.258, 4.433, -5.659], [-1.247, 0.871, -5.662], [0.011, 3.572, -5.651], [-2.526, 3.571, -5.667], [-2.515, 6.23, -4.413], [0.004, 2.668, -4.401], [-1.257, 5.346, -4.411], [1.262, 1.779, -4.412], [-1.251, 1.779, -4.402], [-2.51, 2.668, -4.395], [-2.518, 3.561, -3.147], [-1.259, 4.451, -3.147], [-2.518, 7.121, -3.147], [-3.777, 4.451, -3.147], [0.0, 3.561, -3.147], [-1.259, 0.89, -3.147], [-1.259, 5.341, -1.888], [-2.518, 2.67, -1.888], [-3.777, 5.341, -1.888], [-2.518, 6.231, -1.888], [-1.259, 1.78, -1.888], [0.0, 2.67, -1.888], [-2.518, 3.561, -0.629], [-1.259, 4.451, -0.629], [-2.518, 7.121, -0.629], [-3.777, 4.451, -0.629], [0.0, 3.561, -0.629], [1.259, 4.451, -0.629], [-1.259, 5.341, 0.629], [-2.518, 2.67, 0.629], [-3.777, 5.341, 0.629], [-2.518, 6.231, 0.629], [-1.259, 1.78, 0.629], [0.0, 2.67, 0.629], [-2.518, 3.561, 1.888], [-1.259, 4.451, 1.888], [-2.518, 7.121, 1.888], [-3.777, 4.451, 1.888], [0.0, 3.561, 1.888], [1.259, 4.451, 1.888], [-1.259, 5.341, 3.147], [-2.518, 2.67, 3.147], [-3.777, 5.341, 3.147], [-2.518, 6.231, 3.147], [-1.259, 1.78, 3.147], [0.0, 2.67, 3.147], [1.256, 4.455, 4.4], [0.002, 0.01, 4.396], [-2.522, 3.561, 4.41], [-3.774, 4.456, 4.405], [-0.003, 3.566, 4.409], [-1.262, 4.448, 4.412], [1.262, 1.806, 5.649], [-1.267, 1.801, 5.668], [-0.005, 2.669, 5.668], [-2.509, 6.221, 5.655], [-1.26, 5.339, 5.679], [-2.526, 2.678, 5.694], [1.27, 4.404, 6.806], [0.002, 0.032, 6.861], [-3.766, 4.476, 6.901], [-2.53, 3.593, 6.937], [-0.022, 3.574, 6.952], [-1.278, 4.461, 6.977], [1.143, 1.688, 8.209], [0.114, 2.716, 8.253], [-1.265, 6.201, 8.621], [-1.051, 0.881, 8.912], [-2.443, 1.724, 10.202], [-2.37, 6.981, 10.331], [-1.052, 3.42, 10.336], [-3.642, 5.233, 10.424], [-1.089, 6.11, 11.842], [1.401, 4.352, 11.941], [0.126, 2.588, 11.934], [-2.387, 4.349, 11.902], [-1.139, 3.472, 13.517], [-3.664, 5.259, 13.566], [-2.38, 7.032, 13.537], [0.126, 5.249, 13.555], [-1.14, 6.145, 15.121], [1.382, 4.362, 15.185], [0.132, 2.577, 15.145], [-2.377, 4.352, 15.152]]}}], "run_times": ["structure search with the learned potential PET-MAD, 2 runs (104 to 222 atoms): 579 to 996 s each on 16 vCPUs (AMD EPYC).", "r²SCAN relaxation in our DFT code (104 atoms): 344 s on 16 vCPUs (Intel Xeon).", "r²SCAN single point in our DFT code (104 atoms): 116 s on 16 vCPUs (Intel Xeon)."]}